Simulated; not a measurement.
{"formula": "Na2Ca3CeSe6", "space_group": "C2/m", "property": "refractive index and optical absorption", "method": {"name": "r²SCAN+rVV10 by independent particles, moved to HSE06's gap, without excitons, local fields, phonons or spin–orbit coupling", "program": "dft", "known_error": "In our tests on 54 crystals with direct gaps over 1.2 eV, it missed the refractive index measured below the gap by 3% on average, while Abbe numbers were about a quarter too high, and absorption near the edge was often only half the measured."}, "notes": ["r²SCAN+rVV10 misplaces the f levels of Ce, so the transitions from or to them are unreliable.", "The onsets share the error of HSE06's gap. In our three tests on gaps that end in an empty f level, HSE06 without spin–orbit coupling lay 0 to 1.1 eV above the measured optical gap.", "The remaining notes are on the crystal's structure and ground state.", "r²SCAN leaves the 4f electron of trivalent Ce at the Fermi level, which can make an insulator a metal. A partly filled 4f shell has several states in r²SCAN, and a calculation can end in one that is up to 0.1 eV per atom above the lowest."], "caution": "Some of these results are doubtful; see the notes after them.", "values": {"refractive_index_at_long_wavelengths": 2.39, "electronic_permittivity": 5.7, "refractive_index_at_589_nm": 2.78, "refractive_index_at_589_nm_by_polarisation": {"along b": 2.71, "at 9° from a": 2.74, "nearly perpendicular to the ab plane": 2.89}, "birefringence_at_long_wavelengths": 0.083, "birefringence_at_589_nm": 0.178, "abbe_number": null, "onset_of_direct_absorption_at_1_per_μm_eV": 2.22, "onset_above_band_gap_eV": 0.3, "onset_of_direct_absorption_at_10_per_μm_eV": 2.42, "direct_absorption_at_589_nm_per_μm": 0.23, "efficiency_of_an_ideal_solar_cell_0.5_μm_thick_by_direct_absorption_percent": 16.2}, "structure": {"cell": {"a": 7.241, "b": 12.525, "c": 7.197, "beta": 109.54}, "sites": [["Na", "4g", 0, 0.166, 0], ["Ca", "2c", 0, 0, 0.5], ["Ca", "4h", 0, 0.3302, 0.5], ["Ce", "2b", 0, 0.5, 0], ["Se", "4i", 0.2636, 0, 0.2473], ["Se", "8j", 0.244, 0.3395, 0.2505]], "relaxed_in": "r²SCAN+rVV10", "starting_structure": "a calculated one from the Alexandria database"}, "ground_state": {"method": "r²SCAN+rVV10", "program": "dft", "energy_above_hull_meV_per_atom": 11, "magnetic_order": "none"}, "notes_on_the_results": {"notes": ["Every transition is moved up by 0.98 eV, which makes the least direct gap 2.03 eV, as in HSE06. The band gap in HSE06 is 1.92 eV, and without phonons nothing is absorbed between the two.", "The transition across r²SCAN+rVV10's least direct gap, at Γ, is forbidden or nearly so: its Kane energy 2|p|²/m is under 0.01 eV. The first transition at that point whose mean Kane energy is 1 eV or more lies 2.94 eV higher.", "The polarisations' onsets lie close together: their spread, from where one reaches 1 per μm to where all do, is 0.03 eV.", "Up to 9 eV, the mean ε₂, smoothed by 0.1 eV, has peaks of 4.8 at 2.6 eV, 5.5 at 5.0 eV and 7.5 at 7.0 eV.", "Light of 589 nm lies above the direct gap, so the index there is the real part of a complex one, which we haven't tested and which can change fast with the wavelength. The mean index rises by 0.3554 from 656 to 486 nm, for an Abbe number of 5.0, which doesn't count, since the crystal absorbs at or near those wavelengths.", "Sunlight (AM1.5G) offers 16.5 mA/cm² above the band gap of 1.92 eV, of which a film 500 nm thick on a mirror, with no reflection at its front, absorbs 10.9 by direct transitions. With only the radiative loss of a perfect absorber with that gap, a film's efficiency would be 16.2%.", "Spin–orbit coupling, which is left out, narrows the least direct gap by 0.23 eV, and may move the onsets by as much. The absorption at 589 nm could then be much stronger.", "The remaining notes are on the crystal's structure and ground state.", "At its size, the gap in r²SCAN+rVV10 is typically 20 to 40% too narrow, by our tests, and can be under half the real one.", "Its Ce comes out tetravalent, with no moment, which is doubtful in a compound without N, O, F or Cl: in our tests Ce was trivalent in all 30 such compounds that had a gap and a measured structure, though most of their formulas ask for that. So the real crystal, if it exists, may have moments on Ce, and then a narrower gap or none, whatever the method's usual error."]}, "run_times": {"this_property": ["HSE06 single point with band energies (12 atoms, 60 k-points, bands at 5 k-points): 3.7 min on 16 vCPUs (AMD EPYC).", "r²SCAN+rVV10 single point with independent-particle optics (12 atoms, 4×4×4 k-mesh, 161 bands, k·p interpolation between the k-points): 68 s on 4 vCPUs (AMD EPYC).", "r²SCAN+rVV10 single point with independent-particle optics (12 atoms, 4×4×4 k-mesh, 1 k-point for the optics, 46 empty bands): 40 s on 4 vCPUs (AMD EPYC).", "Together these used 67 vCPU-minutes."]}}